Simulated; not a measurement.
{"formula": "ThRh3", "space_group": "Pm-3m", "property": "relaxed structure and ground state", "method": {"name": "RPBE", "program": "dft", "in_general": "The crystal is relaxed with density functional theory in a plane-wave PAW code, using RPBE, a GGA functional, with spin. DFT starts from a learned potential's guess (PET-MAD or PET-OMat) where that lies near the starting structure, and from the starting structure too where the guess goes far. A few collinear magnetic orders are tried wherever a moment survives, and the relaxation keeps the starting symmetry unless such an order lowers it. All this is at 0 K, for perfectly ordered crystals, without zero-point energy, spin–orbit coupling, a Hubbard U or long-range dispersion forces."}, "notes": ["Thorium has no stable isotope, so this crystal is radioactive."], "values": {"volume_Å3_per_atom": 17.92, "density_g_per_cm3": 12.53, "formation_energy_eV_per_atom": -0.707, "band_gap_eV": 0.0, "magnetic_order": "none"}, "structure": {"cell": {"a": 4.154}, "sites": [["Th", "1a", 0, 0, 0], ["Rh", "3c", 0, 0.5, 0.5]], "relaxed_in": "RPBE", "starting_structure": "a measured one from the Crystallography Open Database", "before_relaxation": {"space_group": "Pm-3m", "cell": {"a": 4.146}, "sites": [["Th", "1a", 0, 0, 0], ["Rh", "3c", 0, 0.5, 0.5]]}}, "measured": ["Measured at an unlisted temperature: a = 4.146 Å (Murabayashi and Kleykamp, Journal of the Less-Common Metals 39, 235, 1975; COD 1522560). The relaxed volume is 0.6% larger."], "notes_on_the_results": {"notes": ["Relaxed ThRh₃: space group Pm-3m, 4 atoms in the primitive cell, 17.92 Å³ per atom, 12.53 g/cm³", "Neighbours: Th has 12 Rh at 2.94 Å [cuboctahedron]. Rh has 4 Th at 2.94 Å and 8 Rh at 2.94 Å [cuboctahedron].", "Formation energy: −0.707 eV per atom, from fcc Th (space group Fm-3m) and fcc Rh (space group Fm-3m).", "Magnetism: no moments. No lower state came from starting with parallel spins.", "Band gap (RPBE): none, so it is a metal. The density of states at the Fermi level, averaged over about 0.1 eV, is 0.88 per eV per atom."]}, "run_times": {"this_calculation": ["RPBE single point, 4 runs (4 atoms): from 4 s (128 k-points, spin-polarised) to 6 s (500 k-points, spin-polarised, light settings) on 4 vCPUs (AMD EPYC), summing to 19 s.", "RPBE relaxation, 2 runs (4 atoms): 5 s (9×9×9 k-mesh, 5 steps) and 17 s (3,456 k-points, 4 steps) on 4 vCPUs (AMD EPYC).", "RPBE single point with band energies (4 atoms, 686 k-points, bands at 118 k-points): 5 s on 4 vCPUs (AMD EPYC).", "Together these used 3.1 vCPU-minutes."]}}